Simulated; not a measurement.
{"formula": "MnFe3(PO4)4", "space_group": "Pmn2_1", "property": "band gap", "method": {"name": "HSE06, without phonons or spin–orbit coupling", "program": "dft", "known_error": "In our tests on 44 magnetic insulators of 3d metals, HSE06 missed the measured gap, mostly an edge of absorption, by 0.7 eV on average, and was usually too wide."}, "notes": ["Whether the gap is direct is left open, since the calculated cell is nearly 2 copies of a smaller one, whose bands it folds together.", "Excitations within a partly filled d shell can absorb light far below this gap.", "The remaining notes are on the crystal's structure and ground state.", "r²SCAN+U can choose the wrong magnetic order, or give one to a crystal that really has none."], "values": {"band_gap_eV": 3.16, "gap_type": null, "least_direct_gap_eV": null, "sizes_of_the_largest_moments_within_atomic_spheres_μB": {"Fe": 4.02, "Mn": 3.28}}, "structure": {"cell": {"a": 11.678, "b": 4.801, "c": 9.797}, "sites": [["Mn", "2a", 0, 0.1765, -0.0011], ["Fe", "2a", 0, 0.7969, 0.4901], ["Fe", "4b", 0.2493, 0.6993, 0.9406], ["P", "2a", 0, 0.347, 0.3084], ["P", "2a", 0, 0.65, 0.8149], ["P", "4b", 0.2477, 0.8521, 0.6224], ["O", "2a", 0, 0.036, 0.332], ["O", "2a", 0, 0.4074, 0.1554], ["O", "2a", 0, 0.6013, 0.6619], ["O", "2a", 0, 0.966, 0.8399], ["O", "4b", 0.1019, 0.4959, 0.3821], ["O", "4b", 0.1033, 0.5067, 0.886], ["O", "4b", 0.1463, 0.9993, 0.5465], ["O", "4b", 0.1499, -0.0014, 0.049], ["O", "4b", 0.248, 0.5416, 0.5973], ["O", "4b", 0.2483, 0.9148, 0.7737]], "relaxed_in": "r²SCAN+U (U = 1.7 eV on Mn and 2.5 eV on Fe)", "starting_structure": "a calculated one from the Alexandria database"}, "ground_state": {"method": "r²SCAN+U", "program": "dft", "energy_above_hull_meV_per_atom": 7, "band_gap_eV": 1.79, "magnetic_order": "ferrimagnetic"}, "run_times": {"this_property": ["HSE06 single point with band energies (48 atoms, 20 k-points, bands at 6 k-points, spin-polarised): 2.5 min on 32 vCPUs (Intel Xeon)."]}}